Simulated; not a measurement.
{"fragment": "Al(CH2CHCH2)(N(CH3)2)2", "formula": "AlC7H17N2", "face": "Ni₂Al₃(10-11)", "about": "Part of a network of reactions for the thermal atomic layer deposition of Ni2Al3 on itself. The slab was cut from the crystal at rev-vdW-DF2's lattice (a = 4.023, c = 4.895 Å), and is 8.5 Å thick, with its lowest 56% of atoms held and Al outermost. In rev-vdW-DF2 it had the lowest surface energy of 27 endings of 9 low-index faces that aren't polar, each in its smallest cell, at chemical potentials midway between those of the film's equilibria with its two neighbouring solids. In rev-vdW-DF2's tests of this slab with Cl, CO and an adatom, a finer k-mesh than the energies' moved an energy of adsorption by up to 0.01 eV (0.9%), a wider cell (where the site was the same) by 0.01 eV (0.9%), and more held layers by 0.04 eV (2.9%), where the percentages are of those energies' mean size.", "method": "Plane-wave PAW DFT. rev-vdW-DF2 made the structures and vibrations, from starts that learned potentials proposed, and r²SCAN+rVV10, optB88-vdW and RPBE are single points on those structures. optB88-vdW is close kin to rev-vdW-DF2, so their agreement shows little, and RPBE has no dispersion, so it binds large fragments too weakly. A star marks what is adsorbed. Each fragment is alone in its cell on a clean face, where a film that grows is crowded and rough. Energies are electronic, with no zero-point energy unless they say so. The slab is Al96Ni48, with its lowest 80 atoms held, in a cell of 1.93 nm² by 30 Å, with a dipole correction. Its k-mesh is 2×2 shifted for structures and 3×3 for energies, which are extrapolated from a Gaussian smearing of 0.2 eV. Each energy had a search for lower electronic states. rev-vdW-DF2's also tested for a magnet, and the other methods have spin only where it found one. Free molecules and solids were relaxed in rev-vdW-DF2 too, in cells and meshes of their own, and each method has one cutoff for them and the slab. Atoms count as bonded within 1.22 times the sum of their covalent radii plus 0.1 Å, and hollows of different stacking aren't told apart. Wavenumbers are with the slab held still, so by the reduced mass the stretch of a bond to one of its atoms is too low, by up to about half where that atom is much the lighter.", "search": "The learned potential PET-MAD relaxed 112 starts, which were made by docking it at random sites. It then tried 96 changes to the lowest. Another learned potential relaxed 144 more starts. DFT relaxed 6 of the proposed structures. Its state came from none of those searches' starts, but from a second search or a saddle's descent.", "known_errors": ["Against 9 binding energies of H, O and small molecules on Ru, Rh and Ir, derived from measurements, the mean absolute error was 0.33 eV (29% of the mean size) in rev-vdW-DF2, 0.49 (43%) in r²SCAN+rVV10, 0.33 (29%) in optB88-vdW and 0.29 (25%) in RPBE. In rev-vdW-DF2, all of them were too strong. RPBE's error is mostly that of NH₃ and two alkanes, which it binds too weakly or not at all. In rev-vdW-DF2, 7 differences between them of over 0.2 eV (0.61 on average) were 25% off, and 100% had the right sign. So rev-vdW-DF2 missed our pass mark (0.2 eV and 25%, with differences under 50% off and 85% right in sign). Trends between faces are barely tested. No measured case had a halogen, a precursor or a large ligand, or was on Mo or a compound.", "In all 26 whole reactions that were checked against tabulated enthalpies (of metal halides, carbonyls and RuO₄), all four methods put the way from the gaseous precursor to the film too far uphill, by a mean 1.6 to 1.9 eV a molecule (47% to 57% of the mean size). Their spread doesn't show this error, and how it's shared among the steps is unknown.", "A random 75 early fragments were searched again, about three times as hard and from another seed. In rev-vdW-DF2 that found a state over 0.1 eV lower (3% of a mean formation energy) in 6 of them, by at most 0.8 eV. The larger ones among them had had about 50 to 65 starts on PET-MAD, where later ones have 112."], "first_starts_that_became_something_else_on_PET-MAD": {"Al(CH2CHCH2)(N(CH3)2)* + N(CH3)2*": 3, "Al(N(CH3)2)2* + CH2CHCH2*": 3, "Al(CH3N(CH3)CH(CH2)CH2)(N(CH3)2)*": 1}, "adsorption_energy_eV": {"reaction": "Al(CH2CHCH2)(N(CH3)2)2(g) → Al(CH2CHCH2)(N(CH3)2)2*", "rev-vdW-DF2": -3.43, "r²SCAN+rVV10": -3.71, "optB88-vdW": -3.47, "RPBE": -1.45, "range": "2.26 eV, 75% of their mean size (0.28 eV without RPBE)", "signs": "agree"}, "formation_energy_eV": {"reaction": "Al(solid) + 7 CH4(g) + 2 NH3(g) → Al(CH2CHCH2)(N(CH3)2)2* + 8.5 H2(g)", "rev-vdW-DF2": 3.24, "r²SCAN+rVV10": 3.86, "optB88-vdW": 2.87, "RPBE": 6.5, "range": "3.63 eV, 88% of their mean size (0.99 eV without RPBE)", "signs": "agree"}, "desorption": {"about": "Whole, by detailed balance with an ideal gas, assuming that every collision sticks with no barrier, on 15 sites a nm². It may react sooner. The adsorbate's atoms vibrate harmonically on a rigid slab, with imaginary modes and those under 50 cm⁻¹ raised to that, which understates the entropy of what is loosely bound.", "°C": [200, 300, 400], "rev-vdW-DF2_zero_point_change_on_adsorbing_eV": 0.02, "free_energy_of_adsorption_at_10_Pa_eV": {"rev-vdW-DF2": [-1.68, -1.31, -0.95], "r²SCAN+rVV10": [-1.96, -1.6, -1.23], "optB88-vdW": [-1.72, -1.35, -0.99], "RPBE": [0.3, 0.66, 1.03]}, "log10_rate_constant_per_s": {"rev-vdW-DF2": [-14.1, -7.8, -3.4], "r²SCAN+rVV10": [-17.1, -10.3, -5.5], "optB88-vdW": [-14.5, -8.1, -3.7], "RPBE": [7.0, 9.6, 11.4], "range": [24.1, 19.9, 16.9], "range_without_RPBE": [3.0, 2.5, 2.1]}}, "in_rev-vdW-DF2": {"bonded": "Al to 4 Al; C to 1 Al (×2); N to 1 Al (×2)", "bonds_to_the_slab_Å": {"Al1–Al(s)": [2.77, 2.79, 2.97, 3.0], "C5–Al(s)": [2.11], "C7–Al(s)": [2.02], "N14–Al(s)": [2.08], "N23–Al(s)": [2.06]}, "own_bonds_Å": {"Al1–C2": 1.96, "C2–C5": 1.56, "C5–C7": 1.54, "Al1–N14": 1.96, "C10–N14": 1.48, "N14–C15": 1.48, "Al1–N23": 1.98, "C19–N23": 1.49, "N23–C24": 1.48}, "bader_charge_e": -2.09, "bader_charges_e": {"Al1": 1.8, "C2": -0.69, "C5": -0.56, "C7": -0.63, "C10": 0.3, "N14": -1.51, "C15": 0.29, "C19": 0.28, "N23": -1.51, "C24": 0.3}, "work_function_eV": {"clean": 3.88, "with_it": 3.45}, "largest_move_of_a_slab_atom_Å": 0.46, "wavenumbers_cm-1": "76 85 91 95 136 156 168 181 185 204 207 228 239 251 263 275 286 308 332 356 385 406 415 424 506 522 544 561 611 676 837 879 894 935 973 990 1012 1017 1022 1068 1073 1079 1084 1096 1124 1129 1165 1193 1199 1239 1358 1372 1375 1381 1401 1408 1411 1421 1425 1429 1431 1441 1448 1462 2862 2868 2870 2882 2896 2901 2910 2929 2930 2932 2935 2952 2952 2971 2997 3020 3035", "poses_and_their_eV_above_it_on_the_structures_mesh": [["Al to 4 Al; C to 1 Al (×2); N to 1 Al (×2)", 0.0], ["Al to 3 Al; C to 1 Al (×2); N to 1 Al (×2)", 0.05], ["Al to 3 Al; N to 1 Al (×2)", 0.14], ["Al to 3 Al; C to 1 Al; N to 1 Al (×2)", 0.31], ["Al to 3 Al; C to 1 Al; C to 2 Al; N to 1 Al (×2)", 0.53]], "structure_Å": "Al1 0.00 0.00 2.22; C2 0.68 -1.55 3.21; H3 -0.11 -2.32 3.29; H4 1.04 -1.39 4.24; C5 1.80 -2.08 2.27; H6 2.78 -1.73 2.64; C7 1.86 -3.61 2.15; H8 2.55 -4.06 2.89; H9 0.87 -4.04 2.36; C10 0.88 2.76 2.85; H11 0.65 2.62 3.93; H12 0.00 3.18 2.36; H13 1.70 3.49 2.76; N14 1.27 1.48 2.22; C15 2.58 1.11 2.81; H16 3.30 1.94 2.68; H17 2.48 0.91 3.89; H18 2.99 0.22 2.32; C19 -2.67 -0.37 2.81; H20 -3.74 -0.20 2.56; H21 -2.37 -1.33 2.37; H22 -2.58 -0.44 3.90; N23 -1.83 0.74 2.29; C24 -2.27 1.96 3.00; H25 -1.97 1.94 4.06; H26 -1.85 2.87 2.54; H27 -3.37 2.05 2.94; Al(s) 1.18 1.43 0.14; Al(s) -0.90 -1.66 -0.11; Al(s) -1.71 0.92 0.24; Al(s) 1.77 -1.37 0.27; Al(s) 2.29 -4.14 0.25"}, "run_times": ["a search for a fragment's poses with the learned potential PET-MAD (171 atoms): 2,277 s on 16 vCPUs (Intel Xeon).", "relaxations with a learned potential, and not DFT (171 atoms): 39 s on one shared H100.", "rev-vdW-DF2 relaxation of a slab, 7 runs (144 to 171 atoms): 128 to 1,053 s each on 16 vCPUs (AMD EPYC, Intel Xeon).", "a run of the DFT code that needed more memory, 3 runs (144 to 171 atoms): 171 to 572 s each on 16 vCPUs (AMD EPYC, Intel Xeon).", "rev-vdW-DF2 single point on a slab, with a search for lower electronic states, 3 runs (144 to 171 atoms): 255 to 515 s each on 32 vCPUs (AMD EPYC).", "r²SCAN+rVV10 single point on a slab, with a search for lower electronic states, 2 runs (144 to 171 atoms): 323 to 364 s each on 16 vCPUs (AMD EPYC, Intel Xeon).", "optB88-vdW single point on a slab, with a search for lower electronic states, 2 runs (144 to 171 atoms): 201 to 301 s each on 16 vCPUs (Intel Xeon).", "RPBE single point on a slab, with a search for lower electronic states, 2 runs (144 to 171 atoms): 104 to 268 s each on 16 vCPUs (AMD EPYC, Intel Xeon).", "rev-vdW-DF2 single point on a slab, with a search for lower electronic states (144 atoms): 91 s on 16 vCPUs (Intel Xeon).", "rev-vdW-DF2 force constants of an adsorbate by finite differences in the DFT code, 5 runs (171 atoms): 990 to 1,234 s each on 16 vCPUs (AMD EPYC)."]}